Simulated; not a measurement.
{"formula": "Li2AgAlF6", "space_group": "R3", "property": "effective masses", "method": {"name": "r²SCAN without spin–orbit coupling or phonons, as the bare bands' conductivity masses, averaged over each edge's carriers at 300 K", "program": "The DFT code and BoltzTraP2 26.3.1", "known_error": "We have no test on bands as narrow as its holes', whose masses depend strongly on the functional, and whose real carriers often hop as small polarons, while in our tests the electrons' masses of 12 semiconductors were 8% off HSE06's."}, "notes": ["A carrier's mass is the harmonic mean over directions.", "The distance to the next band is the least at one k-point, among the states within 0.1 eV of the edge.", "A density-of-states mass gives the effective density of states at 300 K, and can lie under the conductivity mass where a band isn't parabolic.", "Coordinates of k are in the reciprocal axes of the conventional cell.", "The remaining notes are on the crystal's structure and ground state.", "r²SCAN puts Cu's and Ag's filled d levels too high, so such a compound's gap is typically 1 to 2 eV too narrow, and can close."], "values": {"electron_mass_mₑ": 0.66, "electron_masses_by_direction_mₑ": {"in the ab plane": 0.67, "along c": 0.65}, "electron_density_of_states_mass_mₑ": 0.65, "effective_density_of_conduction_states_at_300_K_per_cm3": 1.3e+19, "conduction_bottom_at": "Γ", "distance_to_the_next_conduction_band_eV": 4.86, "hole_mass_mₑ": 40, "hole_masses_by_direction_mₑ": {"in the ab plane": 45, "along c": 32}, "hole_density_of_states_mass_mₑ": 34, "effective_density_of_valence_states_at_300_K_per_cm3": 5e+21, "valence_top_at": "zone-boundary point k = (0.5, 0, 0.5)", "distance_to_the_next_valence_band_eV": 0.0}, "structure": {"cell": {"a": 5.186, "c": 14.181}, "sites": [["Li", "3a", 0, 0, 0], ["Li", "3a", 0, 0, 0.4854], ["Ag", "3a", 0, 0, 0.2135], ["Al", "3a", 0, 0, 0.6941], ["F", "9b", 0.032, 0.6056, 0.281], ["F", "9b", 0.0513, 0.3591, 0.4279]], "relaxed_in": "r²SCAN", "starting_structure": "a calculated one from the Alexandria database"}, "ground_state": {"method": "r²SCAN", "program": "dft", "energy_above_hull_meV_per_atom": 46, "magnetic_order": "none"}, "run_times": {"this_property": ["r²SCAN single point with band energies, 3 runs (10 atoms, 98 k-points): from 16 s (bands at 78 k-points) to 25 s (bands at 140 k-points) on 4 vCPUs (Intel Xeon), summing to 60 s.", "r²SCAN single point with band energies, 2 runs (10 atoms, 98 k-points, bands at 320 k-points): 14 to 20 s each on 16 vCPUs (Intel Xeon).", "BoltzTraP2, band interpolation and Boltzmann transport (10 atoms, 3 bands, 272 irreducible k-points): 7 s on 4 vCPUs (AMD EPYC).", "Together these used 14 vCPU-minutes."]}}